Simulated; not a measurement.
{"material": "amorphous Ba₀.₈Hf₀.₂O₁.₂ on 4H-SiC", "family": "amorphous insulators on GaN and silicon carbide", "design": {"channel": "4H-SiC", "host": "Ba", "guest": "Hf", "share": 0.2, "nitrogen": 0}, "what": "one periodic stack of amorphous Ba₀.₈Hf₀.₂O₁.₂ and 4H-SiC(0001), with two interfaces", "formula": "Ba32Hf8C120H24O60Si120", "method": "Quenched from the melt with the learned potential PET-MAD, and partly relaxed in r²SCAN with the channel's inner planes held. The barriers use this stack's line-up, HSE06 edges for the channel, and dielectric-dependent PBE0 edges for the vibrating glass. The channel is two mirrored halves, whose backs are capped with hydrogen and face each other across a gap.", "check_against_measurements": {"summary": "Barriers for holes were compared with 18 photoemission values from three groups, mostly of simple oxides on GaN. A change of insulator within one group's values was 0.63 eV off, against 1.03 eV for predicting no change, but among the metal oxides alone it was hardly better than predicting no change. Barriers for electrons failed the same check (1.6 eV off, no better than no change), and oxynitrides, the interface's own dipole and the other properties are unchecked.", "properties": {"barrier for holes": {"bar": "missed, with an error in a change of 0.63 eV, where 0.5 was allowed and predicting no change gives 1.03", "least_change_taken_as_resolved": "0.65 eV"}}, "failed": {"barrier for electrons": "an error in a change of 1.63 eV, against a bar of 0.50 and 1.60 for predicting no change"}}, "known_limit": "Against 12 measured cases on GaN and SiC, ten of this method's conduction edges were within about 0.8 eV, as often high as low. MgO's was about 3 eV too low, and that of an oxide of Al and Ti 1.5 eV too high. So a change in the barrier for electrons between insulators was no better than predicting none.", "caveats": ["By our own rule, a cell is partly crystallised if its cations' strongest Bragg peak is over half a perfect crystal's. Glassy ones have 0.15 to 0.4 of it, and some lie between.", "The hybrid's gaps of these glasses can miss those of real films by about 2 eV either way. Silica's is 9.9 eV against a measured 8.9 (Afanas'ev and Stesmans, 2000), and MgO's barriers on GaN are 2.3 eV for holes and 0.1 for electrons, against a measured 1.2 and 2.8 (Supardan and colleagues, 2019)."], "quench_ps": 13.8, "partly_crystallised": false, "strongest_bragg_peak_of_the_cations": 0.319, "barriers_ev": {"electrons": -0.503, "holes": 1.588}, "r2scan_gap_at_one_k_point_ev": 0.579, "largest_force_left_ev_angstrom": 0.128, "structure_from_learned_potential": {"lattice_angstrom": [[9.228, 5.328, 0.0], [-9.228, 5.328, 0.0], [0.0, 0.0, 51.29]], "sites_fractional": [["Si", 0.0007, 0.5092, 0.5356], ["Si", 0.1693, 0.8392, 0.5356], ["Si", 0.9927, 0.9939, 0.5364], ["Si", 0.1674, 0.3282, 0.5371], ["Si", 0.3299, 0.6645, 0.5363], ["Si", 0.3377, 0.1697, 0.5343], ["Si", 0.4986, 0.5008, 0.5237], ["Si", 0.6568, 0.8272, 0.535], ["Si", 0.5014, 0.0046, 0.5358], ["Si", 0.671, 0.3366, 0.535], ["Si", 0.8256, 0.662, 0.5343], ["Si", 0.8316, 0.1693, 0.5369], ["C", 0.1682, 0.6707, 0.5226], ["C", 0.3359, 0.0032, 0.5222], ["C", 0.1642, 0.1625, 0.5232], ["C", 0.3294, 0.4975, 0.5223], ["C", 0.4953, 0.8336, 0.523], ["C", 0.5038, 0.3357, 0.5211], ["C", 0.6651, 0.6689, 0.5202], ["C", 0.8281, 0.9986, 0.5237], ["C", 0.6675, 0.1691, 0.5227], ["C", 0.8325, 0.5004, 0.5217], ["C", 0.9965, 0.8306, 0.523], ["C", 0.0018, 0.3361, 0.5244], ["Si", 0.167, 0.668, 0.4859], ["Si", 0.3334, 0.9997, 0.4856], ["Si", 0.165, 0.165, 0.4861], ["Si", 0.3307, 0.4995, 0.4846], ["Si", 0.4988, 0.8342, 0.486], ["Si", 0.501, 0.3324, 0.4841], ["Si", 0.668, 0.6686, 0.4838], ["Si", 0.8324, 0.0004, 0.4863], ["Si", 0.6673, 0.1669, 0.4858], ["Si", 0.8339, 0.4999, 0.4854], ["Si", 0.9999, 0.833, 0.486], ["Si", 0.9999, 0.3333, 0.4866], ["C", 0.1667, 0.5, 0.473], ["C", 0.3333, 0.8333, 0.473], ["C", 0.1667, 1.0, 0.473], ["C", 0.3333, 0.3333, 0.473], ["C", 0.5, 0.6667, 0.473], ["C", 0.5, 0.1667, 0.473], ["C", 0.6667, 0.5, 0.473], ["C", 0.8333, 0.8333, 0.473], ["C", 0.6667, 1.0, 0.473], ["C", 0.8333, 0.3333, 0.473], ["C", 0.0, 0.6667, 0.473], ["C", 0.0, 0.1667, 0.473], ["Si", 0.1667, 0.5, 0.4361], ["Si", 0.3333, 0.8333, 0.4361], ["Si", 0.1667, 1.0, 0.4361], ["Si", 0.3333, 0.3333, 0.4361], ["Si", 0.5, 0.6667, 0.4361], ["Si", 0.5, 0.1667, 0.4361], ["Si", 0.6667, 0.5, 0.4361], ["Si", 0.8333, 0.8333, 0.4361], ["Si", 0.6667, 1.0, 0.4361], ["Si", 0.8333, 0.3333, 0.4361], ["Si", 0.0, 0.6667, 0.4361], ["Si", 0.0, 0.1667, 0.4361], ["C", 0.1667, 0.6667, 0.4238], ["C", 0.3333, 0.0, 0.4238], ["C", 0.1667, 0.1667, 0.4238], ["C", 0.3333, 0.5, 0.4238], ["C", 0.5, 0.8333, 0.4238], ["C", 0.5, 0.3333, 0.4238], ["C", 0.6667, 0.6667, 0.4238], ["C", 0.8333, 0.0, 0.4238], ["C", 0.6667, 0.1667, 0.4238], ["C", 0.8333, 0.5, 0.4238], ["C", 0.0, 0.8333, 0.4238], ["C", 0.0, 0.3333, 0.4238], ["Si", 0.1667, 0.6667, 0.387], ["Si", 0.3333, 0.0, 0.387], ["Si", 0.1667, 0.1667, 0.387], ["Si", 0.3333, 0.5, 0.387], ["Si", 0.5, 0.8333, 0.387], ["Si", 0.5, 0.3333, 0.387], ["Si", 0.6667, 0.6667, 0.387], ["Si", 0.8333, 0.0, 0.387], ["Si", 0.6667, 0.1667, 0.387], ["Si", 0.8333, 0.5, 0.387], ["Si", 0.0, 0.8333, 0.387], ["Si", 0.0, 0.3333, 0.387], ["C", 1.0, 0.5, 0.3749], ["C", 0.1667, 0.8333, 0.3749], ["C", 0.0, 0.0, 0.3749], ["C", 0.1667, 0.3333, 0.3749], ["C", 0.3333, 0.6667, 0.3749], ["C", 0.3333, 0.1667, 0.3749], ["C", 0.5, 0.5, 0.3749], ["C", 0.6667, 0.8333, 0.3749], ["C", 0.5, 1.0, 0.3749], ["C", 0.6667, 0.3333, 0.3749], ["C", 0.8333, 0.6667, 0.3749], ["C", 0.8333, 0.1667, 0.3749], ["Si", 1.0, 0.5, 0.3379], ["Si", 0.1667, 0.8333, 0.3379], ["Si", 0.0, 0.0, 0.3379], ["Si", 0.1667, 0.3333, 0.3379], ["Si", 0.3333, 0.6667, 0.3379], ["Si", 0.3333, 0.1667, 0.3379], ["Si", 0.5, 0.5, 0.3379], ["Si", 0.6667, 0.8333, 0.3379], ["Si", 0.5, 1.0, 0.3379], ["Si", 0.6667, 0.3333, 0.3379], ["Si", 0.8333, 0.6667, 0.3379], ["Si", 0.8333, 0.1667, 0.3379], ["C", 0.1667, 0.6667, 0.3256], ["C", 0.3333, 0.0, 0.3256], ["C", 0.1667, 0.1667, 0.3256], ["C", 0.3333, 0.5, 0.3256], ["C", 0.5, 0.8333, 0.3256], ["C", 0.5, 0.3333, 0.3256], ["C", 0.6667, 0.6667, 0.3256], ["C", 0.8333, 0.0, 0.3256], ["C", 0.6667, 0.1667, 0.3256], ["C", 0.8333, 0.5, 0.3256], ["C", 0.0, 0.8333, 0.3256], ["C", 0.0, 0.3333, 0.3256], ["H", 0.1667, 0.6667, 0.3048], ["H", 0.3333, 0.0, 0.3048], ["H", 0.1667, 0.1667, 0.3048], ["H", 0.3333, 0.5, 0.3048], ["H", 0.5, 0.8333, 0.3048], ["H", 0.5, 0.3333, 0.3048], ["H", 0.6667, 0.6667, 0.3048], ["H", 0.8333, 0.0, 0.3048], ["H", 0.6667, 0.1667, 0.3048], ["H", 0.8333, 0.5, 0.3048], ["H", 0.0, 0.8333, 0.3048], ["H", 0.0, 0.3333, 0.3048], ["Si", 0.003, 0.5022, 0.9988], ["Si", 0.1656, 0.8327, 0.9976], ["Si", 0.9976, 0.996, 0.9973], ["Si", 0.1662, 0.3338, 0.9997], ["Si", 0.3354, 0.668, 0.9975], ["Si", 0.3301, 0.1618, 0.0088], ["Si", 0.4954, 0.4933, 0.9985], ["Si", 0.6651, 0.8355, 0.9974], ["Si", 0.5027, 0.0105, 0.9983], ["Si", 0.6685, 0.3326, 0.0105], ["Si", 0.826, 0.6643, 0.9977], ["Si", 0.8377, 0.1723, 0.0], ["C", 0.1684, 0.6687, 0.0112], ["C", 0.3321, 0.9968, 0.0128], ["C", 0.1644, 0.1645, 0.0123], ["C", 0.3339, 0.4998, 0.0116], ["C", 0.5003, 0.8392, 0.0105], ["C", 0.4989, 0.3309, 0.0136], ["C", 0.6612, 0.6644, 0.011], ["C", 0.8344, 0.001, 0.0111], ["C", 0.6682, 0.1662, 0.0139], ["C", 0.8337, 0.5019, 0.0123], ["C", 0.997, 0.8302, 0.0107], ["C", 0.0027, 0.3368, 0.0127], ["Si", 0.1673, 0.6668, 0.0481], ["Si", 0.3325, 0.9974, 0.0498], ["Si", 0.1647, 0.1657, 0.0497], ["Si", 0.3337, 0.5015, 0.0484], ["Si", 0.5, 0.8341, 0.0478], ["Si", 0.4996, 0.3341, 0.051], ["Si", 0.6656, 0.6675, 0.0481], ["Si", 0.8335, 0.9993, 0.0481], ["Si", 0.6671, 0.1648, 0.0504], ["Si", 0.8353, 0.5021, 0.0498], ["Si", 0.9987, 0.8325, 0.0479], ["Si", 0.0013, 0.3347, 0.0489], ["C", 0.1667, 0.5, 0.0613], ["C", 0.3333, 0.8333, 0.0613], ["C", 0.1667, 1.0, 0.0613], ["C", 0.3333, 0.3333, 0.0613], ["C", 0.5, 0.6667, 0.0613], ["C", 0.5, 0.1667, 0.0613], ["C", 0.6667, 0.5, 0.0613], ["C", 0.8333, 0.8333, 0.0613], ["C", 0.6667, 1.0, 0.0613], ["C", 0.8333, 0.3333, 0.0613], ["C", 0.0, 0.6667, 0.0613], ["C", 0.0, 0.1667, 0.0613], ["Si", 0.1667, 0.5, 0.0982], ["Si", 0.3333, 0.8333, 0.0982], ["Si", 0.1667, 1.0, 0.0982], ["Si", 0.3333, 0.3333, 0.0982], ["Si", 0.5, 0.6667, 0.0982], ["Si", 0.5, 0.1667, 0.0982], ["Si", 0.6667, 0.5, 0.0982], ["Si", 0.8333, 0.8333, 0.0982], ["Si", 0.6667, 1.0, 0.0982], ["Si", 0.8333, 0.3333, 0.0982], ["Si", 0.0, 0.6667, 0.0982], ["Si", 0.0, 0.1667, 0.0982], ["C", 0.1667, 0.6667, 0.1105], ["C", 0.3333, 0.0, 0.1105], ["C", 0.1667, 0.1667, 0.1105], ["C", 0.3333, 0.5, 0.1105], ["C", 0.5, 0.8333, 0.1105], ["C", 0.5, 0.3333, 0.1105], ["C", 0.6667, 0.6667, 0.1105], ["C", 0.8333, 0.0, 0.1105], ["C", 0.6667, 0.1667, 0.1105], ["C", 0.8333, 0.5, 0.1105], ["C", 0.0, 0.8333, 0.1105], ["C", 0.0, 0.3333, 0.1105], ["Si", 0.1667, 0.6667, 0.1473], ["Si", 0.3333, 0.0, 0.1473], ["Si", 0.1667, 0.1667, 0.1473], ["Si", 0.3333, 0.5, 0.1473], ["Si", 0.5, 0.8333, 0.1473], ["Si", 0.5, 0.3333, 0.1473], ["Si", 0.6667, 0.6667, 0.1473], ["Si", 0.8333, 0.0, 0.1473], ["Si", 0.6667, 0.1667, 0.1473], ["Si", 0.8333, 0.5, 0.1473], ["Si", 0.0, 0.8333, 0.1473], ["Si", 0.0, 0.3333, 0.1473], ["C", 1.0, 0.5, 0.1594], ["C", 0.1667, 0.8333, 0.1594], ["C", 0.0, 0.0, 0.1594], ["C", 0.1667, 0.3333, 0.1594], ["C", 0.3333, 0.6667, 0.1594], ["C", 0.3333, 0.1667, 0.1594], ["C", 0.5, 0.5, 0.1594], ["C", 0.6667, 0.8333, 0.1594], ["C", 0.5, 1.0, 0.1594], ["C", 0.6667, 0.3333, 0.1594], ["C", 0.8333, 0.6667, 0.1594], ["C", 0.8333, 0.1667, 0.1594], ["Si", 1.0, 0.5, 0.1964], ["Si", 0.1667, 0.8333, 0.1964], ["Si", 0.0, 0.0, 0.1964], ["Si", 0.1667, 0.3333, 0.1964], ["Si", 0.3333, 0.6667, 0.1964], ["Si", 0.3333, 0.1667, 0.1964], ["Si", 0.5, 0.5, 0.1964], ["Si", 0.6667, 0.8333, 0.1964], ["Si", 0.5, 1.0, 0.1964], ["Si", 0.6667, 0.3333, 0.1964], ["Si", 0.8333, 0.6667, 0.1964], ["Si", 0.8333, 0.1667, 0.1964], ["C", 0.1667, 0.6667, 0.2087], ["C", 0.3333, 0.0, 0.2087], ["C", 0.1667, 0.1667, 0.2087], ["C", 0.3333, 0.5, 0.2087], ["C", 0.5, 0.8333, 0.2087], ["C", 0.5, 0.3333, 0.2087], ["C", 0.6667, 0.6667, 0.2087], ["C", 0.8333, 0.0, 0.2087], ["C", 0.6667, 0.1667, 0.2087], ["C", 0.8333, 0.5, 0.2087], ["C", 0.0, 0.8333, 0.2087], ["C", 0.0, 0.3333, 0.2087], ["H", 0.1667, 0.6667, 0.2295], ["H", 0.3333, 0.0, 0.2295], ["H", 0.1667, 0.1667, 0.2295], ["H", 0.3333, 0.5, 0.2295], ["H", 0.5, 0.8333, 0.2295], ["H", 0.5, 0.3333, 0.2295], ["H", 0.6667, 0.6667, 0.2295], ["H", 0.8333, 0.0, 0.2295], ["H", 0.6667, 0.1667, 0.2295], ["H", 0.8333, 0.5, 0.2295], ["H", 0.0, 0.8333, 0.2295], ["H", 0.0, 0.3333, 0.2295], ["Ba", 0.902, 0.3387, 0.7641], ["O", 0.7856, 0.6431, 0.5647], ["O", 0.7085, 0.5678, 0.7236], ["Ba", 0.5369, 0.3526, 0.8005], ["O", 0.1039, 0.6312, 0.8974], ["O", 0.7721, 0.2998, 0.622], ["Ba", 0.7011, 0.7375, 0.7561], ["Ba", 0.5401, 0.4929, 0.5867], ["O", 0.6424, 0.1919, 0.8342], ["Ba", 0.1968, 0.1137, 0.5965], ["O", 0.0159, 0.9091, 0.8374], ["O", 0.1559, 0.3917, 0.7476], ["O", 0.4827, 0.4447, 0.9683], ["O", 0.6227, 0.217, 0.7694], ["O", 0.3738, 0.3677, 0.7093], ["O", 0.6487, 0.845, 0.7104], ["O", 0.2948, 0.1932, 0.7641], ["O", 0.1143, 0.7344, 0.7142], ["O", 0.9925, 0.36, 0.8614], ["O", 0.8786, 0.1823, 0.8095], ["Ba", 0.6009, 0.0158, 0.7959], ["Hf", 0.9559, 0.6898, 0.7919], ["O", 0.3734, 0.1973, 0.5647], ["O", 0.3384, 0.6619, 0.9662], ["O", 0.3224, 0.6431, 0.5673], ["Ba", 0.5768, 0.2671, 0.7228], ["Ba", 0.0282, 0.3895, 0.5977], ["Ba", 0.2191, 0.9235, 0.7502], ["O", 0.3532, 0.6667, 0.6906], ["Ba", 0.8355, 0.043, 0.9342], ["Hf", 0.463, 0.8341, 0.7138], ["Ba", 0.3819, 0.8723, 0.9319], ["O", 0.6658, 0.8369, 0.966], ["Hf", 0.9099, 0.4652, 0.8888], ["Ba", 0.2602, 0.935, 0.8421], ["O", 0.6324, 0.7924, 0.566], ["Ba", 0.806, 0.7156, 0.8558], ["O", 0.8764, 0.6137, 0.6776], ["Ba", 0.0893, 0.1544, 0.871], ["O", 0.8277, 0.192, 0.9697], ["O", 0.9307, 0.594, 0.7577], ["Ba", 0.6058, 0.9769, 0.8695], ["O", 0.9969, 0.5335, 0.5667], ["Ba", 0.5831, 0.6307, 0.9322], ["O", 0.9715, 0.5008, 0.8066], ["Ba", 0.075, 0.0922, 0.8011], ["Ba", 0.1379, 0.4389, 0.6998], ["O", 0.9251, 0.9344, 0.8991], ["O", 0.9912, 0.5042, 0.9678], ["O", 0.2018, 0.9488, 0.634], ["O", 0.8249, 0.1728, 0.5691], ["Ba", 0.1623, 0.7592, 0.6657], ["Ba", 0.2787, 0.6371, 0.789], ["Hf", 0.7955, 0.4738, 0.646], ["Ba", 0.3752, 0.1627, 0.6592], ["O", 0.4791, 0.2477, 0.6149], ["O", 0.8821, 0.3927, 0.7148], ["Ba", 0.9689, 0.7223, 0.5974], ["Ba", 0.9872, 0.7753, 0.9304], ["O", 0.8087, 0.6415, 0.9667], ["O", 0.4262, 0.7937, 0.8353], ["Hf", 0.6043, 0.1904, 0.5967], ["O", 0.5095, 0.0575, 0.9683], ["O", 0.468, 0.0066, 0.6972], ["O", 0.3193, 0.208, 0.8383], ["Ba", 0.3389, 0.8182, 0.5992], ["O", 0.0077, 0.5613, 0.6344], ["O", 0.2834, 0.3291, 0.9053], ["O", 0.5114, 0.0179, 0.5679], ["O", 0.1623, 0.3147, 0.9688], ["O", 0.4848, 0.7494, 0.9003], ["O", 0.5707, 0.015, 0.6206], ["Hf", 0.9048, 0.5873, 0.7165], ["O", 0.1795, 0.808, 0.7966], ["Ba", 0.5164, 0.2893, 0.873], ["O", 0.6665, 0.338, 0.5669], ["Ba", 0.732, 0.3518, 0.9489], ["O", 0.9786, 0.9817, 0.5682], ["Ba", 0.2954, 0.5897, 0.8683], ["O", 0.7615, 0.6198, 0.8075], ["O", 0.8055, 0.4627, 0.8559], ["O", 0.4239, 0.8235, 0.7521], ["Ba", 0.7685, 0.9601, 0.5967], ["Ba", 0.1511, 0.4689, 0.9347], ["O", 0.1806, 0.859, 0.5671], ["Hf", 0.3262, 0.3689, 0.7469], ["O", 0.01, 0.0033, 0.9659], ["Ba", 0.6884, 0.1101, 0.663], ["O", 0.1832, 0.3263, 0.5685], ["O", 0.1846, 0.8538, 0.9666], ["O", 0.7117, 0.5778, 0.6288], ["O", 0.7827, 0.5277, 0.9081], ["O", 0.4571, 0.5192, 0.771], ["Ba", 0.2763, 0.1944, 0.9444], ["O", 0.865, 0.3026, 0.9128], ["Ba", 0.6025, 0.6097, 0.6837], ["Hf", 0.8626, 0.3358, 0.8315], ["O", 0.4427, 0.048, 0.8908], ["O", 0.6459, 0.3177, 0.6703], ["O", 0.9658, 0.865, 0.7736]]}, "structure_after_r2scan": {"lattice_angstrom": [[9.228, 5.328, 0.0], [-9.228, 5.328, 0.0], [0.0, 0.0, 51.29]], "sites_fractional": [["Si", 0.0003, 0.5079, 0.5354], ["Si", 0.1705, 0.8388, 0.5353], ["Si", 0.9961, 0.9948, 0.5356], ["Si", 0.1684, 0.3275, 0.5366], ["Si", 0.3289, 0.6632, 0.5357], ["Si", 0.3378, 0.1706, 0.5334], ["Si", 0.4988, 0.5012, 0.5247], ["Si", 0.6565, 0.828, 0.5351], ["Si", 0.5008, 0.0041, 0.5351], ["Si", 0.6718, 0.3351, 0.5344], ["Si", 0.8268, 0.6627, 0.5342], ["Si", 0.831, 0.1678, 0.5371], ["C", 0.1676, 0.6698, 0.5224], ["C", 0.3356, 0.0031, 0.5219], ["C", 0.1648, 0.1628, 0.5225], ["C", 0.3296, 0.4972, 0.5219], ["C", 0.4949, 0.833, 0.5228], ["C", 0.505, 0.3368, 0.5209], ["C", 0.6653, 0.669, 0.5206], ["C", 0.8293, 0.9987, 0.524], ["C", 0.6679, 0.1678, 0.5224], ["C", 0.8328, 0.5006, 0.5216], ["C", 0.9977, 0.8303, 0.5228], ["C", 0.0013, 0.3351, 0.5247], ["Si", 0.167, 0.6679, 0.4858], ["Si", 0.3332, 0.9997, 0.4855], ["Si", 0.1652, 0.165, 0.4858], ["Si", 0.3312, 0.4994, 0.4845], ["Si", 0.4986, 0.8339, 0.4859], ["Si", 0.5013, 0.3331, 0.484], ["Si", 0.6675, 0.6681, 0.484], ["Si", 0.8323, 0.0004, 0.4864], ["Si", 0.6676, 0.1668, 0.4857], ["Si", 0.8339, 0.5, 0.4853], ["Si", 0.0001, 0.8325, 0.4859], ["Si", 0.9998, 0.333, 0.4867], ["C", 0.1667, 0.5, 0.473], ["C", 0.3333, 0.8333, 0.473], ["C", 0.1667, 1.0, 0.473], ["C", 0.3333, 0.3333, 0.473], ["C", 0.5, 0.6667, 0.473], ["C", 0.5, 0.1667, 0.473], ["C", 0.6667, 0.5, 0.473], ["C", 0.8333, 0.8333, 0.473], ["C", 0.6667, 1.0, 0.473], ["C", 0.8333, 0.3333, 0.473], ["C", 0.0, 0.6667, 0.473], ["C", 0.0, 0.1667, 0.473], ["Si", 0.1667, 0.5, 0.4361], ["Si", 0.3333, 0.8333, 0.4361], ["Si", 0.1667, 1.0, 0.4361], ["Si", 0.3333, 0.3333, 0.4361], ["Si", 0.5, 0.6667, 0.4361], ["Si", 0.5, 0.1667, 0.4361], ["Si", 0.6667, 0.5, 0.4361], ["Si", 0.8333, 0.8333, 0.4361], ["Si", 0.6667, 1.0, 0.4361], ["Si", 0.8333, 0.3333, 0.4361], ["Si", 0.0, 0.6667, 0.4361], ["Si", 0.0, 0.1667, 0.4361], ["C", 0.1667, 0.6667, 0.4238], ["C", 0.3333, 0.0, 0.4238], ["C", 0.1667, 0.1667, 0.4238], ["C", 0.3333, 0.5, 0.4238], ["C", 0.5, 0.8333, 0.4238], ["C", 0.5, 0.3333, 0.4238], ["C", 0.6667, 0.6667, 0.4238], ["C", 0.8333, 0.0, 0.4238], ["C", 0.6667, 0.1667, 0.4238], ["C", 0.8333, 0.5, 0.4238], ["C", 0.0, 0.8333, 0.4238], ["C", 0.0, 0.3333, 0.4238], ["Si", 0.1667, 0.6667, 0.387], ["Si", 0.3333, 0.0, 0.387], ["Si", 0.1667, 0.1667, 0.387], ["Si", 0.3333, 0.5, 0.387], ["Si", 0.5, 0.8333, 0.387], ["Si", 0.5, 0.3333, 0.387], ["Si", 0.6667, 0.6667, 0.387], ["Si", 0.8333, 0.0, 0.387], ["Si", 0.6667, 0.1667, 0.387], ["Si", 0.8333, 0.5, 0.387], ["Si", 0.0, 0.8333, 0.387], ["Si", 0.0, 0.3333, 0.387], ["C", 1.0, 0.5, 0.3749], ["C", 0.1667, 0.8333, 0.3749], ["C", 0.0, 0.0, 0.3749], ["C", 0.1667, 0.3333, 0.3749], ["C", 0.3333, 0.6667, 0.3749], ["C", 0.3333, 0.1667, 0.3749], ["C", 0.5, 0.5, 0.3749], ["C", 0.6667, 0.8333, 0.3749], ["C", 0.5, 1.0, 0.3749], ["C", 0.6667, 0.3333, 0.3749], ["C", 0.8333, 0.6667, 0.3749], ["C", 0.8333, 0.1667, 0.3749], ["Si", 1.0, 0.5, 0.3379], ["Si", 0.1667, 0.8333, 0.3379], ["Si", 0.0, 0.0, 0.3379], ["Si", 0.1667, 0.3333, 0.3379], ["Si", 0.3333, 0.6667, 0.3379], ["Si", 0.3333, 0.1667, 0.3379], ["Si", 0.5, 0.5, 0.3379], ["Si", 0.6667, 0.8333, 0.3379], ["Si", 0.5, 1.0, 0.3379], ["Si", 0.6667, 0.3333, 0.3379], ["Si", 0.8333, 0.6667, 0.3379], ["Si", 0.8333, 0.1667, 0.3379], ["C", 0.1667, 0.6667, 0.3256], ["C", 0.3333, 0.0, 0.3256], ["C", 0.1667, 0.1667, 0.3256], ["C", 0.3333, 0.5, 0.3256], ["C", 0.5, 0.8333, 0.3256], ["C", 0.5, 0.3333, 0.3256], ["C", 0.6667, 0.6667, 0.3256], ["C", 0.8333, 0.0, 0.3256], ["C", 0.6667, 0.1667, 0.3256], ["C", 0.8333, 0.5, 0.3256], ["C", 0.0, 0.8333, 0.3256], ["C", 0.0, 0.3333, 0.3256], ["H", 0.1667, 0.6667, 0.3048], ["H", 0.3333, 0.0, 0.3048], ["H", 0.1667, 0.1667, 0.3048], ["H", 0.3333, 0.5, 0.3048], ["H", 0.5, 0.8333, 0.3048], ["H", 0.5, 0.3333, 0.3048], ["H", 0.6667, 0.6667, 0.3048], ["H", 0.8333, 0.0, 0.3048], ["H", 0.6667, 0.1667, 0.3048], ["H", 0.8333, 0.5, 0.3048], ["H", 0.0, 0.8333, 0.3048], ["H", 0.0, 0.3333, 0.3048], ["Si", 0.004, 0.5014, 0.9985], ["Si", 0.1671, 0.8322, 0.9976], ["Si", 0.9997, 0.9953, 0.9976], ["Si", 0.166, 0.3325, 0.9997], ["Si", 0.3357, 0.6669, 0.9976], ["Si", 0.3314, 0.1621, 0.0091], ["Si", 0.496, 0.4938, 0.9986], ["Si", 0.666, 0.8361, 0.9969], ["Si", 0.5024, 0.0112, 0.9983], ["Si", 0.6685, 0.3321, 0.0097], ["Si", 0.8274, 0.6642, 0.9977], ["Si", 0.8372, 0.1707, 0.9998], ["C", 0.1689, 0.6678, 0.0111], ["C", 0.332, 0.9967, 0.0128], ["C", 0.1652, 0.1642, 0.0124], ["C", 0.3339, 0.4991, 0.0116], ["C", 0.5008, 0.8391, 0.0101], ["C", 0.4998, 0.3316, 0.0138], ["C", 0.6624, 0.6651, 0.0106], ["C", 0.8352, 0.0003, 0.0108], ["C", 0.6686, 0.1661, 0.0137], ["C", 0.8345, 0.5013, 0.012], ["C", 0.9982, 0.8294, 0.0107], ["C", 0.0024, 0.3355, 0.0124], ["Si", 0.1672, 0.6665, 0.048], ["Si", 0.3323, 0.9973, 0.0498], ["Si", 0.1648, 0.1655, 0.0498], ["Si", 0.3336, 0.5013, 0.0483], ["Si", 0.5001, 0.8343, 0.0476], ["Si", 0.4998, 0.3341, 0.0512], ["Si", 0.6655, 0.6676, 0.0479], ["Si", 0.8337, 0.9992, 0.048], ["Si", 0.6673, 0.1651, 0.0502], ["Si", 0.8352, 0.5015, 0.0496], ["Si", 0.9987, 0.8321, 0.0479], ["Si", 0.0014, 0.3346, 0.0487], ["C", 0.1667, 0.5, 0.0613], ["C", 0.3333, 0.8333, 0.0613], ["C", 0.1667, 1.0, 0.0613], ["C", 0.3333, 0.3333, 0.0613], ["C", 0.5, 0.6667, 0.0613], ["C", 0.5, 0.1667, 0.0613], ["C", 0.6667, 0.5, 0.0613], ["C", 0.8333, 0.8333, 0.0613], ["C", 0.6667, 1.0, 0.0613], ["C", 0.8333, 0.3333, 0.0613], ["C", 0.0, 0.6667, 0.0613], ["C", 0.0, 0.1667, 0.0613], ["Si", 0.1667, 0.5, 0.0982], ["Si", 0.3333, 0.8333, 0.0982], ["Si", 0.1667, 1.0, 0.0982], ["Si", 0.3333, 0.3333, 0.0982], ["Si", 0.5, 0.6667, 0.0982], ["Si", 0.5, 0.1667, 0.0982], ["Si", 0.6667, 0.5, 0.0982], ["Si", 0.8333, 0.8333, 0.0982], ["Si", 0.6667, 1.0, 0.0982], ["Si", 0.8333, 0.3333, 0.0982], ["Si", 0.0, 0.6667, 0.0982], ["Si", 0.0, 0.1667, 0.0982], ["C", 0.1667, 0.6667, 0.1105], ["C", 0.3333, 0.0, 0.1105], ["C", 0.1667, 0.1667, 0.1105], ["C", 0.3333, 0.5, 0.1105], ["C", 0.5, 0.8333, 0.1105], ["C", 0.5, 0.3333, 0.1105], ["C", 0.6667, 0.6667, 0.1105], ["C", 0.8333, 0.0, 0.1105], ["C", 0.6667, 0.1667, 0.1105], ["C", 0.8333, 0.5, 0.1105], ["C", 0.0, 0.8333, 0.1105], ["C", 0.0, 0.3333, 0.1105], ["Si", 0.1667, 0.6667, 0.1473], ["Si", 0.3333, 0.0, 0.1473], ["Si", 0.1667, 0.1667, 0.1473], ["Si", 0.3333, 0.5, 0.1473], ["Si", 0.5, 0.8333, 0.1473], ["Si", 0.5, 0.3333, 0.1473], ["Si", 0.6667, 0.6667, 0.1473], ["Si", 0.8333, 0.0, 0.1473], ["Si", 0.6667, 0.1667, 0.1473], ["Si", 0.8333, 0.5, 0.1473], ["Si", 0.0, 0.8333, 0.1473], ["Si", 0.0, 0.3333, 0.1473], ["C", 1.0, 0.5, 0.1594], ["C", 0.1667, 0.8333, 0.1594], ["C", 0.0, 0.0, 0.1594], ["C", 0.1667, 0.3333, 0.1594], ["C", 0.3333, 0.6667, 0.1594], ["C", 0.3333, 0.1667, 0.1594], ["C", 0.5, 0.5, 0.1594], ["C", 0.6667, 0.8333, 0.1594], ["C", 0.5, 1.0, 0.1594], ["C", 0.6667, 0.3333, 0.1594], ["C", 0.8333, 0.6667, 0.1594], ["C", 0.8333, 0.1667, 0.1594], ["Si", 1.0, 0.5, 0.1964], ["Si", 0.1667, 0.8333, 0.1964], ["Si", 0.0, 0.0, 0.1964], ["Si", 0.1667, 0.3333, 0.1964], ["Si", 0.3333, 0.6667, 0.1964], ["Si", 0.3333, 0.1667, 0.1964], ["Si", 0.5, 0.5, 0.1964], ["Si", 0.6667, 0.8333, 0.1964], ["Si", 0.5, 1.0, 0.1964], ["Si", 0.6667, 0.3333, 0.1964], ["Si", 0.8333, 0.6667, 0.1964], ["Si", 0.8333, 0.1667, 0.1964], ["C", 0.1667, 0.6667, 0.2087], ["C", 0.3333, 0.0, 0.2087], ["C", 0.1667, 0.1667, 0.2087], ["C", 0.3333, 0.5, 0.2087], ["C", 0.5, 0.8333, 0.2087], ["C", 0.5, 0.3333, 0.2087], ["C", 0.6667, 0.6667, 0.2087], ["C", 0.8333, 0.0, 0.2087], ["C", 0.6667, 0.1667, 0.2087], ["C", 0.8333, 0.5, 0.2087], ["C", 0.0, 0.8333, 0.2087], ["C", 0.0, 0.3333, 0.2087], ["H", 0.1667, 0.6667, 0.2295], ["H", 0.3333, 0.0, 0.2295], ["H", 0.1667, 0.1667, 0.2295], ["H", 0.3333, 0.5, 0.2295], ["H", 0.5, 0.8333, 0.2295], ["H", 0.5, 0.3333, 0.2295], ["H", 0.6667, 0.6667, 0.2295], ["H", 0.8333, 0.0, 0.2295], ["H", 0.6667, 0.1667, 0.2295], ["H", 0.8333, 0.5, 0.2295], ["H", 0.0, 0.8333, 0.2295], ["H", 0.0, 0.3333, 0.2295], ["Ba", 0.9241, 0.3533, 0.7658], ["O", 0.7904, 0.6472, 0.565], ["O", 0.7269, 0.5693, 0.7235], ["Ba", 0.5545, 0.349, 0.7996], ["O", 0.1055, 0.6258, 0.8974], ["O", 0.7963, 0.3009, 0.6224], ["Ba", 0.7203, 0.7257, 0.7587], ["Ba", 0.5503, 0.4694, 0.5866], ["O", 0.6516, 0.1817, 0.834], ["Ba", 0.2059, 0.107, 0.5959], ["O", 0.021, 0.8413, 0.8299], ["O", 0.1729, 0.3903, 0.7485], ["O", 0.4843, 0.4446, 0.9683], ["O", 0.6439, 0.2198, 0.7693], ["O", 0.3881, 0.361, 0.7089], ["O", 0.6798, 0.8826, 0.7022], ["O", 0.3059, 0.1842, 0.7639], ["O", 0.1429, 0.7062, 0.7139], ["O", 0.001, 0.3565, 0.8622], ["O", 0.8983, 0.1875, 0.8096], ["Ba", 0.6188, 0.0151, 0.7944], ["Hf", 0.9784, 0.7066, 0.7963], ["O", 0.3756, 0.2027, 0.5637], ["O", 0.34, 0.6595, 0.9663], ["O", 0.3167, 0.6388, 0.5667], ["Ba", 0.5947, 0.2661, 0.7217], ["Ba", 0.0465, 0.3959, 0.5967], ["Ba", 0.2265, 0.9089, 0.7495], ["O", 0.3886, 0.6688, 0.6891], ["Ba", 0.8558, 0.0473, 0.9348], ["Hf", 0.4876, 0.8406, 0.7115], ["Ba", 0.3975, 0.8699, 0.933], ["O", 0.6682, 0.8401, 0.9653], ["Hf", 0.9133, 0.4572, 0.8894], ["Ba", 0.2806, 0.9226, 0.8408], ["O", 0.6308, 0.7969, 0.5661], ["Ba", 0.8098, 0.7029, 0.8564], ["O", 0.8998, 0.6166, 0.6786], ["Ba", 0.0975, 0.1564, 0.8721], ["O", 0.8255, 0.1859, 0.9693], ["O", 0.9607, 0.6179, 0.7583], ["Ba", 0.6205, 0.9625, 0.8697], ["O", 0.9953, 0.5296, 0.5666], ["Ba", 0.5973, 0.6319, 0.9329], ["O", 0.9758, 0.5043, 0.8088], ["Ba", 0.0987, 0.0951, 0.801], ["Ba", 0.158, 0.4575, 0.7011], ["O", 0.9133, 0.9174, 0.895], ["O", 0.9947, 0.503, 0.9672], ["O", 0.2024, 0.968, 0.6378], ["O", 0.82, 0.1688, 0.5697], ["Ba", 0.1811, 0.7714, 0.6655], ["Ba", 0.3058, 0.6376, 0.7869], ["Hf", 0.8188, 0.4723, 0.6472], ["Ba", 0.4014, 0.1822, 0.6588], ["O", 0.4978, 0.228, 0.6133], ["O", 0.8919, 0.3914, 0.7169], ["Ba", 0.9765, 0.7161, 0.5967], ["Ba", 0.9941, 0.7676, 0.9309], ["O", 0.812, 0.6422, 0.9665], ["O", 0.4411, 0.7849, 0.8351], ["Hf", 0.6357, 0.184, 0.5953], ["O", 0.508, 0.062, 0.9683], ["O", 0.4701, 0.0019, 0.6955], ["O", 0.3108, 0.1882, 0.8395], ["Ba", 0.3561, 0.8206, 0.5979], ["O", 0.0308, 0.568, 0.6343], ["O", 0.2716, 0.3053, 0.9068], ["O", 0.512, 0.0182, 0.5671], ["O", 0.1607, 0.3094, 0.9687], ["O", 0.4867, 0.7357, 0.9003], ["O", 0.6005, 0.0065, 0.6186], ["Hf", 0.9252, 0.5873, 0.7181], ["O", 0.2126, 0.8108, 0.7945], ["Ba", 0.5214, 0.2723, 0.8727], ["O", 0.6724, 0.3348, 0.5663], ["Ba", 0.7354, 0.3475, 0.9494], ["O", 0.9891, 0.9835, 0.5673], ["Ba", 0.2984, 0.5856, 0.8683], ["O", 0.7646, 0.619, 0.8046], ["O", 0.8043, 0.4502, 0.8566], ["O", 0.4653, 0.8227, 0.7506], ["Ba", 0.7883, 0.9465, 0.5967], ["Ba", 0.1606, 0.4678, 0.9349], ["O", 0.1854, 0.8579, 0.5669], ["Hf", 0.3376, 0.359, 0.7462], ["O", 0.0161, 0.0007, 0.9661], ["Ba", 0.7034, 0.0988, 0.6627], ["O", 0.1854, 0.3216, 0.5679], ["O", 0.1894, 0.8534, 0.9665], ["O", 0.7205, 0.5642, 0.6306], ["O", 0.7858, 0.5207, 0.9082], ["O", 0.4715, 0.5068, 0.7702], ["Ba", 0.2849, 0.1885, 0.9472], ["O", 0.8704, 0.2965, 0.9133], ["Ba", 0.6299, 0.621, 0.6832], ["Hf", 0.8715, 0.3312, 0.8321], ["O", 0.4533, 0.0334, 0.8897], ["O", 0.6732, 0.3151, 0.6712], ["O", 0.988, 0.8737, 0.7745]]}, "definitions": "The barrier for holes is the channel's valence edge less the insulator's, and that for electrons is the insulator's conduction edge less the channel's. By our own rule, the glass's valence edge passes over one filled level for every 20 anions, which in oxides usually puts it 0.2 to 0.7 eV under the highest, and with nitrogen can put it further. Its conduction edge passes over up to as many empty levels that are spread over fewer than ten atoms.", "run_times": ["r²SCAN and HSE06 on the channel's crystal (8 atoms): 8 s on 16 vCPUs (Intel Xeon).", "melt, quench and vibrations of the glass with PET-MAD, 6 runs (88 atoms): 1,099 to 1,543 s each on 4 vCPUs (AMD EPYC, Intel Xeon).", "r²SCAN relaxation of the glass in the DFT code, 6 runs (88 atoms): 592 to 990 s each on 16 vCPUs (AMD EPYC).", "levels of the glass in the DFT code, once with HSE06 and twice with dielectric-dependent PBE0, 6 runs (88 atoms): 307 to 771 s each on 16 vCPUs (AMD EPYC, Intel Xeon).", "melt and quench of the insulator on the channel with PET-MAD, 10 runs (268 atoms): 663 to 1,991 s each on 16 vCPUs (AMD EPYC, Intel Xeon).", "r²SCAN relaxation of the stack in the DFT code, 10 runs (364 atoms): 347 to 569 s each on 16 vCPUs (AMD EPYC, Intel Xeon)."]}